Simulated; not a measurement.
{"formula": "SrTa2V2O11", "space_group": "Cm", "property": "lattice thermal conductivity", "of": {"temperature_K": 300}, "method": {"name": "harmonic phonons by finite displacements in r²SCAN", "program": "Our DFT code for the forces and phonopy 4.13 for the interpolation, with our own scripts for the force constants and sums", "known_error": "In our tests of r²SCAN, 11 of 136 crystals with a measured structure had an imaginary mode, and in 7 crystals whose lowest mode was at 20i to 73i cm⁻¹, VASP's lay within 9 cm⁻¹ of it."}, "notes": ["The values leave out spin–orbit coupling.", "The remaining notes are on the crystal's structure and ground state.", "In our tests on thirteen oxides of pentavalent V, the gap in r²SCAN was from 13% narrower than the measured one to 30% wider, and more often wider."], "caution": "Some of these results are doubtful; see the notes after them.", "structure": {"cell": {"a": 9.527, "b": 5.549, "c": 9.514, "beta": 109.22}, "sites": [["Sr", "2a", 0, 0, 0], ["Ta", "2a", 0.0859, 0, 0.3893], ["Ta", "2a", 0.8267, 0, 0.6119], ["V", "2a", 0.3656, 0, 0.1852], ["V", "2a", 0.5732, 0, 0.8155], ["O", "2a", 0.2314, 0, 0.2703], ["O", "2a", 0.2725, 0, 1.0067], ["O", "2a", 0.5995, 0, -0.0059], ["O", "2a", 0.746, 0, 0.7883], ["O", "2a", 0.9286, 0, 0.4703], ["O", "4b", 0.1931, 0.2504, 0.5156], ["O", "4b", 0.4743, 0.2596, 0.2268], ["O", "4b", 0.4739, 0.2594, 0.7453]], "relaxed_in": "r²SCAN", "starting_structure": "a calculated one from the Open Quantum Materials Database"}, "values": {"conductivity_W_per_m_K": null}, "ground_state": {"method": "r²SCAN", "program": "our DFT code", "energy_above_hull_meV_per_atom": 0, "magnetic_order": "none"}, "notes_on_the_results": {"notes": ["No conductivity was calculated, since the Boltzmann equation needs every phonon to be real.", "There are imaginary modes at 2 of the 6 wavevectors that were calculated. The lowest calculated mode is 40i cm⁻¹ at Γ. It has 46% of its kinetic energy on O and 46% on Sr, and moves the atoms mostly along b. So the crystal would distort at 0 K, unless zero-point motion prevents it. Heat can make such a structure stable, which harmonic phonons can't show."]}, "run_times": {"this_property": ["Our DFT code, r²SCAN single point (16 atoms, 120 k-points): 31 s on 4 vCPUs (AMD EPYC).", "Our DFT code, r²SCAN single point, 241 runs: from 9 s (16 atoms, 120 k-points) to 37 s (32 atoms, 60 k-points) on 16 vCPUs (AMD EPYC), summing to 96 min.", "Our DFT code, r²SCAN DFPT permittivity and Born charges with their ground state (16 atoms, 32 k-points, further k-points of its own for the field's response): 13 s on 16 vCPUs (AMD EPYC).", "phonopy, phonon spectrum and thermal properties from given force constants (16 atoms): 5 s on 4 vCPUs (AMD EPYC).", "phonopy, phonon density of states from given force constants (16 atoms): 3 s on 4 vCPUs (AMD EPYC).", "Together these used 26 vCPU-hours."]}}